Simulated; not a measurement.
{"formula": "K2RhN2", "space_group": "P-3m1", "property": "relaxed structure and formation energy", "method": {"name": "r²SCAN", "program": "dft", "known_error": "On compounds other than oxides and halides in our tests, it missed measured formation enthalpies by 0.06 eV per atom and volumes by 1.6% on average. Its competing phases and elements may have used any of our builds. Put on one zero, their energies agreed within 0.13 meV per atom in nine of ten, but about one magnetic run in fifty ended in another state."}, "notes": ["The hull is built from a list of measured and predicted phases of these elements, in the same method. Most of those were relaxed by a learned potential and then loosely by DFT, which in a few left the potential's cell as it was.", "In our tests the cohesive energies of 22 transition metals missed by 0.4 eV per atom on average, and a compound carries its elements' errors in proportion.", "The states at the Fermi level are averaged over about 0.1 eV.", "The formation energy is relative to bcc K, fcc Rh and N₂ molecules.", "Our list of phases has no other structure of this formula, so none was compared."], "structure": {"cell": {"a": 5.149, "c": 4.925}, "sites": [["K", "2d", "1/3", "2/3", 0.2923], ["Rh", "1a", 0, 0, 0], ["N", "2c", 0, 0, 0.3763]], "relaxed_in": "r²SCAN", "before_relaxation": {"source": "a calculated one, made by putting other elements into a structure from the Materials Project or the Crystallography Open Database and relaxing it with the learned potential PET-OMat", "space_group": "P-3m1", "cell": {"a": 5.296, "c": 4.981}, "sites": [["K", "2d", "1/3", "2/3", 0.2561], ["Rh", "1a", 0, 0, 0], ["N", "2c", 0, 0, 0.3785]]}}, "values": {"formation_energy_eV_per_atom": -0.157, "energy_above_hull_meV_per_atom": 0, "cohesive_energy_eV_per_atom": 3.5, "band_gap_eV": 0.0, "states_at_fermi_level_per_eV_per_atom": 0.2, "unenhanced_sommerfeld_coefficient_mJ_per_K2_per_mol_of_atoms": 0.47, "density_g_per_cm3": 3.07, "volume_Å3_per_atom": 22.61, "magnetic_order": "none", "dimensions_of_bonding": 3, "is_polar": false, "nearest_neighbours_Å": {"N–N": 1.22, "Rh–N": 1.85, "K–N": 3.0}, "neighbours": {"K": "6 N (3 at 3.00 and 3 at 3.39 Å) and 3 Rh at 3.30 Å", "Rh": "2 N at 1.85 Å (180° apart)", "N": "1 N at 1.22 Å, 1 Rh at 1.85 Å (N–N–Rh 180°) and 6 K (3 at 3.00 and 3 at 3.39 Å)"}, "shortest_distances_of_other_pairs_Å": {"K–K": 3.61}, "lowest_mixture_of_other_formulas": [{"formula": "K5Rh3N3", "space_group": "P-62m", "share_of_atoms": 0.629, "formation_energy_eV_per_atom": -0.12, "structure_is_from": "OQMD"}, {"formula": "KN2", "space_group": "C2/m", "share_of_atoms": 0.343, "formation_energy_eV_per_atom": -0.21, "structure_is_from": "Alexandria"}, {"formula": "Rh", "share_of_atoms": 0.029}], "energy_above_that_mixture_meV_per_atom": -9}, "notes_on_the_results": {"notes": ["DFT reaches this structure both by itself and after a learned potential has taken the relaxation's first steps. No distortion of lower symmetry was looked for, except any that an order of spins or orbitals brings, so the crystal may be unstable against one.", "The relaxed crystal is itself among the listed phases, one from our own calculations.", "No lower state came from starting with parallel spins. The first, coarse run had moments, which died in the relaxation."]}, "run_times": {"relaxation_and_ground_state": ["r²SCAN single point, 6 runs (5 atoms): from 8 s (336 k-points, light settings) to 14 s (5×5×5 k-mesh, spin-polarised) on 4 vCPUs (Intel Xeon), summing to 68 s.", "r²SCAN relaxation, 3 runs (5 atoms, 5 steps): from 7 s (900 k-points) to 13 s (486 k-points, spin-polarised) on 16 vCPUs (Intel Xeon), summing to 28 s.", "r²SCAN relaxation, 2 runs (5 atoms, 150 k-points, spin-polarised, 5 steps): 15 to 22 s each on 4 vCPUs (Intel Xeon).", "r²SCAN single point with band energies (5 atoms, 486 k-points, bands at 262 k-points): 23 s on 4 vCPUs (Intel Xeon).", "Together these used 16 vCPU-minutes."]}}